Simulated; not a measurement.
{"film": "amorphous In–Ga–Zn oxide (In:Ga:Zn = 1:3:6)", "defect": "one added H", "series": "Added H atoms in amorphous In–Ga–Zn oxide (In:Ga:Zn = 1:3:6), from site to site", "method": "Plane-wave PAW DFT in our DFT code, at the one k-point (¼, ¼, ¼) and at the film's own fixed lattice. r²SCAN found the structures, with the middle of a smooth cutoff at 330 eV in the searches and then at 540 eV. HSE06, DD-PBE0 and HISS are single points at those structures, at 510 eV. DD-PBE0 has 1/ε∞ = 0.288 of exact exchange, by the film's calculated ε∞, and HISS is a double range-separated hybrid. An even number of electrons was relaxed without spin, and then tested for a lower magnetic state in r²SCAN, but in the hybrids only at saddles with a narrow gap. \"HSE06, relaxed\" is no single point, but has each structure converged again in HSE06. At each charge DFT relaxed starting structures about the site, and for a full shell that stayed there a learned potential proposed more. The lowest form at the site was taken, which needn't be the lowest in the cell. Where hops were searched, it then settled, step by step, into any lower minimum that it reaches with its electrons kept, either over less than 0.2 eV or, if that minimum is no hop away, by a way no higher than its lowest hop. Values are for the settled form unless they say otherwise. H was searched throughout one sphere, of radius 3.5 Å about an O, so its forms lie at different places. At +1 it's a hydroxyl. At −1 it was searched as H⁻ on metal, and separately as a hydroxyl beside two electrons that metals trap within 4.2 Å of the H, and a level takes the lower of those in each method unless it says otherwise. That second search mostly began by drawing two metals together as the O between them made way. It had no learned potential, hops or settling, so how fast its form arises is unknown, and charge 0 wasn't started from it. A formation energy has the Fermi level at the conduction edge, counts O from ½O₂ and H from ½H₂ at rest, and has Kumagai and Oba's correction for a charge's images. A level (q/q′) is the Fermi level at which those charges tie. Levels are counted from the same method's conduction edge in the perfect cell, with its atoms at rest, so a negative one is in the gap and a positive one in the band. That edge is at Γ, from a 2×2×2 mesh. Electrons that spread over more than a quarter of the atoms are the band's, and give no value. Atoms' shares and charges, lengths and harmonic wavenumbers are r²SCAN's. A free energy adds the ideal gas and three modes for each atom that comes or goes, and no other change in the film's vibrations or edges. To see whether the glass itself had relaxed, each full shell's form was undone, with any missing O put back in the best of up to 25 holes. A form one hop away wasn't, and may include such a gain. It's the end of one of the lowest few hops, and others may end lower. In, Ga and Zn count as bonded to O within 2.65, 2.35 and 2.5 Å, and to H within 2.45, 2.2 and 2.25. A bond to O is broken or made if it passes that by 0.15 Å on both sides. Coordinates are in Å from the O, the vacant site, the H or the middle of two H.", "film's_making": "The film is modelled by 8 cubic, periodic and stoichiometric cells of 154 atoms, with no surface and no hydrogen of their own. A learned potential cooled each from a melt, at 10 K/ps from 1,900 to 700 K, at no pressure. r²SCAN relaxed the cells to zero pressure, though a cube keeps a shear stress of about 1 GPa, and aged them: it put a vacancy (neutral, and +2) or a proton at each O, or a hydride beside each metal atom, relaxed, undid that and relaxed again, and kept any form that was over 0.04 eV lower with no O–O or metal–metal bond. A wider search can still find lower ones. A sputtered or ALD film isn't made so, and its structure may differ.", "known_errors": "At 34 sites r²SCAN's search was repeated with twice the effort and another seed. Of their 60 forms, 49 kept their energy within 0.05 eV. Seven came out lower, by up to 0.4 eV (about 30% of r²SCAN's gap), and four higher, by up to 0.75. Forms in five compositions were relaxed again in cells eight times as large, in r²SCAN at the lower cutoff and with no new search. Some bare vacancies then gave their electrons to the band, and fell by 0.4 to 1.5 eV (30% of r²SCAN's gap or more), so the small cell can hold forms that a film wouldn't. They were all three neutral ones whose filled level lay within 0.3 eV of the conduction edge, three of 13 from there to 0.7, and seven of nine at +1 within 0.6, but none of 13 deeper forms. With electrons kept at the defect, 39 levels moved by 0.05 eV (root mean square; 4% of that gap), and 81 formation energies by 0.06, but 20 others, in which more than five atoms move over 0.5 Å, by 0.18 (15%). At the same structures, 16 r²SCAN levels differed in VASP by 0.04 eV, and 40 formation energies by 0.07 (root mean squares; 3 and 5% of the gap). From each method's conduction edge, 29 levels lay on average 0.57 eV higher in r²SCAN than in the RPA with G₀W₀'s edge, and 0.40 higher in HSE06 (19 and 14% of G₀W₀'s gap). DD-PBE0's and HISS's differed from the RPA's by 2 and 5% of it (root mean squares), though their gaps are 17% wider. Those tests were made before the hydroxyl was searched at −1. With about twice the starts its energy stayed within 0.05 eV at 17 of 24 sites, fell at six, by up to 0.3 eV (about 25% of r²SCAN's gap), and rose at one, by 0.4. A site then also starts from the whole cell's other minima, which lowered about one in eight, by a median of 0.3 eV and up to 1.2. Others may be missed by as much. In cells eight times as large, 20 forms with two electrons trapped beside one H were relaxed again too. Five of the nine whose filled level lay over r²SCAN's conduction edge or within 0.3 eV of it gave them to the band, but none of 11 deeper ones. With their electrons kept, their levels moved by 0.05 eV (root mean square; 3% of r²SCAN's gap). With the hydroxyl, 13 r²SCAN levels differed in VASP by 0.02 eV (2% of the gap), and 11 lay on average 0.57 eV over the RPA's, HSE06's 0.36 over, DD-PBE0's 0.04 under and HISS's 0.06 over (19, 12, 1 and 2% of G₀W₀'s gap). The correction for images puts its whole charge at the H, which by a model of two point charges lowers its level by about 0.02 eV.", "lab_check": "We found no measured thermodynamic level or formation energy of this defect in an amorphous film, so those and their trends with composition are unchecked. r²SCAN and HSE06 make H a shallow donor in crystalline ZnO, In₂O₃ and β-Ga₂O₃, as H or muonium is observed to be, while DD-PBE0 and HISS put its (+1/−1) level 0.3 eV under β-Ga₂O₃'s conduction edge. In dense amorphous InGaZnO₄ each method makes the lowest H⁺ stabler than the lowest H⁻ up to the conduction edge, in all eight cells, and in HSE06 no neutral atom was stable at any of 58 sites, as measured carriers and muons imply. A hydroxyl beside two trapped electrons, which was searched after that check, is stabler than the cell's lowest H⁺ at the edge in one of them in DD-PBE0 and HISS, and in none in r²SCAN or HSE06. With no bar set, H⁻'s filled level there (at the 50 or so sites where it stood out from the valence band) was on average 27% shallower in HSE06 than a measured state that grows with H but may be OH's, and 3 to 6% deeper in HISS and DD-PBE0. Five of hydrogen's harmonic wavenumbers in crystalline ZnO and In₂O₃ were 5.3% from measured ones in r²SCAN (root mean square, with the stretches' anharmonicity taken out), which just misses our bar of 5%. HSE06's gap of amorphous InGaZnO₄ is 21% under measured ones, and DD-PBE0's and HISS's are 8 to 9% over.", "cell": {"atoms": "In7 Ga21 Zn42 O84", "side_Å": 12.53, "film's_density_g/cm³": 5.44}, "site": "cell 1, site 99, an O that was chosen at random, apart from its cell's others", "cell's_gap_eV": {"r²SCAN": 1.19, "HSE06": 2.36, "DD-PBE0": 3.43, "HISS": 3.23, "HSE06, relaxed": 2.4}, "calculated_static_permittivity_in_the_correction": 11.7, "charges": [{"charge": "+1", "starting_structures": "55, of which 10 went to another place or bonding", "hydrogen_is": "a hydroxyl", "hydrogen": [{"nearest_O_Å": 0.994, "next_O_Å": 1.77, "between_those_O_Å": 2.74, "nearest_O's_metals": "Zn at 1.94 Å (3 O), Zn at 2.01 Å (4 O), Zn at 2.15 Å (4 O)", "Bader_charge_e": 0.62}], "from_the_chosen_site_Å": 3.32, "film's_change": {"furthest_move": "Zn by 0.25 Å"}, "atoms_within_3.5_Å_xyz": "H 0.00 0.00 0.00; O -0.32 -0.61 -0.72; O 0.57 0.64 1.55; Zn 1.11 -2.02 -0.83; Zn -0.09 -1.00 2.25; Zn -1.08 0.37 -2.21; Zn -2.27 -1.34 -0.17; Ga -0.03 2.40 1.45; O -1.60 -1.96 1.55; O -1.62 2.06 -1.84; O 1.00 -3.09 0.75", "H's_wavenumbers_cm⁻¹": [3162, 1109, 970], "formation_energy_eV": {"r²SCAN": -0.65, "HSE06": -0.44, "DD-PBE0": 0.0, "HISS": -0.09, "HSE06, relaxed": -0.41}, "of_which_the_images'_correction_in_r²SCAN_eV": 0.13, "to_add_for_a_free_energy_eV": {"for its H, against 0.05 bar of H₂": {"100 °C": 0.44}}}, {"charge": "0", "searched_without": "any start from the hydroxyl beside trapped electrons, which with one electron may be a form too, and the lowest", "starting_structures": "2, of which 1 trapped their charge elsewhere in the film and 1 gave electrons to the conduction band", "no_form": "r²SCAN found none here, and the hybrids weren't tried."}, {"charge": "−1", "searched_as": "H⁻ on metal", "starting_structures": "45, of which 8 went to another place or bonding and 11 gave electrons to the conduction band", "hydrogen_is": "H on metal", "hydrogen": [{"nearest_O_Å": 2.546, "its_metals": "Zn at 1.70 Å (3 O), Zn at 1.75 Å (3 O)", "Bader_charge_e": -0.43}], "from_the_chosen_site_Å": 3.34, "film's_change": {"furthest_move": "O by 1.77 Å", "move_over_0.5_Å": "4 O and 1 Zn", "bonds_broken": "4 Zn–O", "bonds_made": "2 Zn–O"}, "atoms_within_3.5_Å_xyz": "H 0.00 0.00 0.00; Zn 0.98 1.04 0.91; Zn -1.49 -0.86 0.29; O -2.35 0.80 -0.56; O 1.79 -1.38 1.39; O -0.82 -1.91 1.93; Zn 0.64 -2.72 0.65; O 0.09 2.87 0.49; Ga -1.58 2.48 -0.27; O 0.28 0.79 2.88; O 2.96 1.19 0.62; Zn -0.29 -2.11 -2.52; O -0.29 -3.24 -0.95; O 1.94 1.01 -2.60", "H's_wavenumbers_cm⁻¹": [1422, 798, 745], "highest_filled_Kohn–Sham_level_with_over_8%_on_H,_where_near_or_over_the_valence_edge_eV": {"HISS": -3.38}, "formation_energy_eV": {"r²SCAN": 1.1, "HSE06": 0.93, "DD-PBE0": 0.46, "HISS": 0.49, "HSE06, relaxed": 0.89}, "of_which_the_images'_correction_in_r²SCAN_eV": 0.1, "to_add_for_a_free_energy_eV": {"for its H, against 0.05 bar of H₂": {"100 °C": 0.3}}}, {"charge": "−1", "searched_as": "a hydroxyl beside two trapped electrons", "starting_structures": "85, of which 29 went to another place or bonding, 4 trapped their charge elsewhere in the film and 33 gave electrons to the conduction band, but the structure given came from the searches for H⁻ and its hops", "hydrogen_is": "a hydroxyl", "hydrogen": [{"nearest_O_Å": 0.976, "next_O_Å": 2.18, "between_those_O_Å": 3.15, "nearest_O's_metals": "Zn at 2.02 Å (5 O), Zn at 2.08 Å (4 O), In at 2.41 Å (3 O)", "Bader_charge_e": 0.58}], "trapped_electrons": {"of_the_highest_filled_level": "In with 3 O has 20% (and gains 0.69 e), Zn with 3 O has 16% (and gains 0.32 e)", "closest_of_those_metals": "In–Zn at 2.57 Å, against 3.94 in the perfect film"}, "from_the_chosen_site_Å": 3.47, "film's_change": {"furthest_move": "In by 1.02 Å", "move_over_0.5_Å": "1 In, 2 O and 1 Zn", "bonds_broken": "1 In–O and 2 Zn–O", "bonds_made": "1 Zn–O"}, "atoms_within_3.5_Å_xyz": "H 0.00 0.00 0.00; O 0.91 -0.23 -0.25; O -2.09 0.16 0.61; Zn 0.83 -2.22 0.09; Zn 1.85 0.67 1.37; O -0.64 1.93 -1.49; O 0.46 1.95 1.60; In 0.58 0.54 -2.51; Zn -2.30 0.84 -1.18; Zn -1.35 1.38 1.95; Zn 0.37 2.89 -0.03; O -0.12 -2.46 1.76; O 0.20 -2.76 -1.69; Zn -0.02 -1.10 3.14; Zn -0.93 -1.48 -2.98", "H's_wavenumbers_cm⁻¹": [3554, 930, 822], "trapped_electrons'_Kohn–Sham_level_eV": {"r²SCAN": -0.42, "HSE06": -1.12, "DD-PBE0": -2.06, "HISS": -1.63, "HSE06, relaxed": -1.17}, "formation_energy_eV": {"r²SCAN": 0.54, "HSE06": 0.27, "DD-PBE0": -0.15, "HISS": 0.11, "HSE06, relaxed": 0.24}, "of_which_the_images'_correction_in_r²SCAN_eV": 0.12, "to_add_for_a_free_energy_eV": {"for its H, against 0.05 bar of H₂": {"100 °C": 0.45}}, "relaxed_at_+1,_in_r²SCAN_at_the_lower_cutoff": {"over_the_form_given_at_+1_eV": 0.74, "film's_furthest_atom_from_its_first_place_Å": 0.73}}], "level_(+1/−1)_from_the_conduction_edge_eV": {"r²SCAN": 0.59, "HSE06": 0.35, "DD-PBE0": -0.08, "HISS": 0.1, "HSE06, relaxed": 0.32}, "that_level_with_each_form_at_−1_eV": {"searched as H⁻ on metal": {"r²SCAN": 0.87, "HSE06": 0.68, "DD-PBE0": 0.23, "HISS": 0.29, "HSE06, relaxed": 0.65}, "searched as a hydroxyl beside two trapped electrons": {"r²SCAN": 0.59, "HSE06": 0.35, "DD-PBE0": -0.08, "HISS": 0.1, "HSE06, relaxed": 0.32}}, "stable_charge_at_the_conduction_edge,_before_any_hop": {"r²SCAN": "+1", "HSE06": "+1", "DD-PBE0": "−1", "HISS": "+1", "HSE06, relaxed": "+1"}, "those_methods_agree_on_it": false, "repeats": [{"method": "Exact exchange with RPA correlation in our DFT code, on r²SCAN's orbitals, with a screening cutoff of 200 eV and at the same k-point and structures. The program warns of so coarse a mesh, but in one InGaZnO₄ cell a 2×2×2 one moved a level and two barriers by under 0.01 eV (about 1% of a barrier). The gap and the edge are G₀W₀'s, on r²SCAN, with a 2×2×2 mesh and a screening cutoff of 100 eV, and the images' correction is r²SCAN's.", "cell's_gap_eV": 2.9, "level_(+1/−1)_with_the_first_form_at_−1,_from_the_conduction_edge_eV": 0.29}], "notes": ["In the first form at −1, the film doesn't go back once the defect is undone, but in r²SCAN stays 0.62 eV over where it began.", "In the second form at −1, a start whose charge was trapped further off, and so doesn't count as this defect's, lay 0.1 eV lower in the search."], "note_on_the_runs": "A run of rough relaxations has up to four, with the time of all and the steps of the longest.", "run_times": ["rough r²SCAN relaxations of a search, in our DFT code, 29 runs (154 to 155 atoms): 32 to 498 s each on 8 vCPUs (AMD EPYC).", "relaxations with a learned potential, and not DFT, 2 runs (155 atoms): 5 to 6 s each on one shared H100.", "r²SCAN relaxation and single point, in our DFT code, 4 runs (154 to 155 atoms): 133 to 241 s each on 8 vCPUs (AMD EPYC).", "single points in HSE06, DD-PBE0, HISS, with the search for lower states, in our DFT code, 2 runs (155 atoms): 39 to 45 s each on one H100.", "HSE06 relaxation and single point, in our DFT code, 2 runs (155 atoms): 24 to 28 s each on one H100.", "r²SCAN force constants by finite differences, in our DFT code, 3 runs (155 atoms): 143 to 334 s each on 8 vCPUs (AMD EPYC).", "rough r²SCAN relaxations of a search, in our DFT code, 26 runs (154 to 155 atoms): 111 to 1,995 s each on 4 vCPUs (AMD EPYC, Intel Xeon).", "the molecule H₂ in each method, in our DFT code (2 atoms): 46 s on one H200.", "single points in HSE06, DD-PBE0, HISS, with the search for lower states, in our DFT code (155 atoms): 613 s on 16 vCPUs (AMD EPYC).", "HSE06 relaxation and single point, in our DFT code (155 atoms): 437 s on 16 vCPUs (AMD EPYC).", "single point with r²SCAN, then GW, in our DFT code (154 atoms): 44 s on one H100.", "single point with r²SCAN, then the RPA, in our DFT code, 2 runs (155 atoms): 80 to 87 s each on one H100.", "rough r²SCAN relaxations of a search, in our DFT code (154 atoms): 11 s on one H200.", "r²SCAN relaxation and single point, in our DFT code (154 atoms): 17 s on one H200.", "single points in HSE06, DD-PBE0, HISS, with the search for lower states, in our DFT code (154 atoms): 40 s on one H200.", "HSE06 relaxation and single point, in our DFT code (154 atoms): 32 s on one H200.", "single points in r²SCAN, HSE06, DD-PBE0, HISS, with the search for lower states, in our DFT code (154 atoms): 99 s on one H200.", "single points in HSE06, with the search for lower states, in our DFT code (154 atoms): 35 s on one H200."]}